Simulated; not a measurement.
{"formula": "Ba5Sb4", "space_group": "Cmce", "property": "point defect", "of": {"defect": "As on Sb's site", "site": ["Sb", "8d", 0.1987, 0, 0]}, "method": {"name": "r²SCAN+rVV10 supercell at one k-point, searched from several starting structures in PBEsol, corrected for its size, and set against HSE06's band edges", "program": "VASP 6.6.1, with our DFT code for the band edges and the permittivity, and pydefect 0.10.1 for the correction"}, "notes": ["Charges from +2 to −2 were calculated, in a supercell of 54 atoms whose images lie 12.8 Å apart. There, at one mean-value k-point, away from Γ, VASP relaxed 19 defect structures with PBEsol, and then, with r²SCAN+rVV10, the best at each charge that the defect held. A relaxation stops, often at its first step in the second functional, once it is predicted to gain under 4 meV more in the first or 8 meV in the second, and that gain is counted. One that runs out of steps may have up to 50 meV left. The size correction (after Kumagai and Oba) uses a static permittivity of 18 to 20 by axis. Of two sites it is on the one that is lowest at a charge of 0, by 0.18 eV in PBEsol. Its other charges were started only there, and on another site its levels may differ.", "An electron that might trap itself beside it wasn't sought. Only the nearest neighbours are listed, so longer bonds may be left out."], "caution": "The crystal's structure or ground state is in some doubt; see the notes after the results.", "values": {"host_band_gap_eV": 0.73, "stable_charges": null, "transition_levels": null, "formation_energy_with_fermi_level_at_valence_band_top_eV": {"-1": null}, "formation_energy_with_fermi_level_in_mid_gap_eV": null, "growth_for_these_energies": {"favours_the_defect": "most", "chemical_potentials_from_elements_at_0_K_eV": {"As": -0.67, "Sb": -0.53}, "in_equilibrium_with": ["solid Ba₅As₄ (structure by analogy)"]}}, "structure": {"cell": {"a": 17.788, "b": 9.055, "c": 9.102}, "sites": [["Ba", "4a", 0, 0, 0], ["Ba", "16g", 0.1462, 0.1697, 0.3342], ["Sb", "8d", 0.1987, 0, 0], ["Sb", "8f", 0, 0.1129, 0.6127]], "relaxed_in": "r²SCAN+rVV10", "starting_structure": "a measured one from the Crystallography Open Database"}, "ground_state": {"method": "r²SCAN+rVV10", "program": "our DFT code", "energy_above_hull_meV_per_atom": 0, "magnetic_order": "none"}, "notes_on_the_results": {"notes": ["Aligned by the mean electrostatic potential, HSE06's valence-band top lies 0.17 eV below r²SCAN+rVV10's, and its conduction-band bottom 0.14 eV above r²SCAN+rVV10's, whose gap is 0.42 eV with the supercell's settings. These values leave out spin–orbit coupling, which narrows the ground state's gap by 0.02 eV. Unless it is said below, a deep level stays put while those edges move, so its depth changes by that edge's shift.", "At a charge of 0, it has 7 Ba at 3.35 to 3.46 Å, where Sb had 7 Ba at 3.48 to 3.54 Å. At a charge of −2, it has 7 Ba at 3.34 to 3.45 Å, where Sb had 7 Ba at 3.48 to 3.54 Å.", "These further numbers aren't settled. A state at a charge of −1 isn't counted, since a carrier might trap itself more deeply. If it is counted, then by r²SCAN+rVV10's own states, at +2, 0, −1 and −2, (0/−1) lies 0.27 eV below the conduction-band bottom, and (−1/−2) lies 0.24 eV below the conduction-band bottom.", "At a charge of −2, but for the move of the conduction-band bottom to HSE06's, electrons are bound hardly more deeply than in the perfect crystal, if at all, and may lie on the host. So that charge isn't counted. Whether a charge more positive than −1 is stable isn't known, since that turns on an energy that this method can't give. Whether a charge more negative than −1 is stable isn't known, since that turns on an energy that this method can't give.", "These numbers aren't settled, and are only for information. The charges that came out stable are 0 and −2. With the Fermi level at the valence-band top, the formation energy came out at 1.27 eV at a charge of +2, 0.04 eV at 0, 0.90 eV or less at −1 and 0.99 eV at −2. A bound isn't a run's energy, but that of the next charge with a weakly bound carrier added. Counted from the valence-band top, the runs put the level (0/−2) at 0.47 eV. In mid-gap the formation energy came out at 0.04 eV.", "The remaining notes are on the crystal's structure and ground state.", "In r²SCAN+rVV10, a gap as narrow as this crystal's is often half the real one, or less."], "on_the_method": {"known_error": "This sort of defect wasn't checked systematically, but donors' levels deeper than 0.1 eV were 0.4 eV from measured ones on average, and anion vacancies' 0.6 eV; formation energies were 0.5 eV off for Schottky and Frenkel pairs, nearly all in halides, and a like calculation of neutral oxygen vacancies was 0.8 eV off."}}, "run_times": {"this_property": ["Our DFT code, r²SCAN single point, 2 runs (18 atoms): 23 s (3×3×3 k-mesh) and 34 s (72 k-points) on 4 vCPUs (Intel Xeon).", "Our DFT code, r²SCAN single point with band energies, 2 runs (18 atoms, 36 k-points): 17 s (bands at 52 k-points) and 17 s (bands at 46 k-points) on 16 vCPUs (AMD EPYC).", "Our DFT code, r²SCAN single point with band energies, 2 runs (18 atoms, 36 k-points): 26 s (bands at 7 k-points) and 2.1 min (bands at 33 k-points) on 4 vCPUs (Intel Xeon).", "Our DFT code, HSE06 single point with band energies (18 atoms, 3×3×3 k-mesh, bands at 5 k-points): 6.2 min on 32 vCPUs (AMD EPYC).", "Our DFT code, r²SCAN single point with band energies (18 atoms, 36 k-points, bands at 4 k-points): 33 s on 4 vCPUs (AMD EPYC).", "Our DFT code, r²SCAN DFPT Γ-point phonons, permittivity and Born charges with their ground state (18 atoms, 36 k-points, further k-points of its own for the field's response): 2.6 min on 16 vCPUs (AMD EPYC).", "pydefect, finite-size charge corrections, 19 runs: 2 to 3 s each on 4 vCPUs (AMD EPYC), summing to 42 s.", "Its runs, timed or not, include those on the perfect crystal, and any on an element, but not those behind its hull of competing phases."]}}